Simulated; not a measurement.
{"property": "binding energies and charge levels of a defect pair", "host": "bulk 2H-MoS₂", "formula": "MoS2", "space_group": "P6_3/mmc", "defect": "a vacancy of Mo next to an interstitial H", "symbol": "v_Mo–H_i", "method": "The defects' values and the gaps are calculated by DFT, and not measured. The main ones are the hybrid HSE06's, with r²SCAN's beside them where those were obtained. The program is the DFT code (and for some runs version 0.2.0), a plane-wave PAW code, at 420 eV, with one mean-value k-point in each supercell. In every functional the cell is held at the measured lattice, and the host's sites and the distances between them are r²SCAN's. At each charge r²SCAN relaxed many starts in the small cell (sites, bonds made or broken, spins and random moves), and the best of those in the main cell. HSE06 then relaxed the best few at the charges that might be stable, with further starts where a carrier might settle on one atom. Charged cells have Kumagai and Oba's correction (Phys. Rev. B 89, 195205), by our own code, with the static permittivity. Band edges are the perfect crystal's in the same functional, a hybrid's from a coarse mesh plus r²SCAN's change to a fine one, and they aren't shifted to the measured gap. As a check of the size, r²SCAN's lowest structures were relaxed again in the large cell. There is no spin–orbit coupling, dispersion term or vibrational energy. Each run's spin is collinear and fixed. Open shells with no net spin were tried only on dangling bonds in a covalent crystal, or where some moments had turned over by themselves. Holes on separate anions were mostly tried only with parallel spins, so their net spin is undecided.", "known_error": "Against 60 measured levels of pairs, most of them in Si and none a deep one in an oxide, this method's HSE06 missed by 0.09 eV on average and by at most 0.42, so close levels or spins may be in the wrong order, and 14 of the 60 came out metastable or at or beyond a band's edge. Against 18 measured binding energies HSE06 missed by 0.21 eV on average and by at most 0.74, nearly always binding too strongly. Other functionals' values weren't checked against measurements. Levels in wide-gap oxides and nitrides are probably less sure, since they move with the share of exact exchange. The large cell moved about 95% of r²SCAN's levels and bindings by 0.09 eV or less, though it tends to move a layered host's further. Searching 61 defects again, with three times the random moves, found a lower state in HSE06 for 5 of them, by 0.2 to 0.5 eV, and at 7 of 183 stable charges.", "definitions": "The two parts are nearest neighbours of their kinds of site, and an interstitial lies beside its partner or on an atom beside it. A binding energy is the separate parts' energy less the pair's, so it's positive where they attract. At a fixed charge the parts share it in the cheapest way that their counted states allow, which may leave a hole (h⁺) or an electron (e⁻) to the crystal. At a given Fermi level each has its own stable charge, and electrons come and go at that level. A neutral defect is the lowest of its neutral state and its charged ones with their carriers given to the crystal, at the band's edge or self-trapped. Each charge has the lowest sites, shape and spin that were found for it, so a level may join states on unlike sites. Levels are thermodynamic. Stable charges, structures and unlabelled values are HSE06's. A level at or just beyond an edge is of a localised state, and may lie inside the real gap, above all where HSE06's is too narrow. Another functional's values are for the same charges, from its own valence band, and may lie outside its own gap. They're left out where no such state was obtained in it, or its lowest isn't counted. A state isn't counted if a carrier has over 30% of its weight spread on the far half of the atoms, so shallow, hydrogen-like levels are missing, and such a donor or acceptor shows as charged across the gap. Nor is one in which the host breaks down at an extreme charge, by joining its anions with more holes than the parts bring or by further atoms leaving their sites, though most that have a milder charge's shape do count, as do most pairs with v_O at +2. Such states weren't searched in full. A state's energy is its cell's less the perfect cell's, with its electrons exchanged at the valence band's top and no reservoir for its atoms. Its nearest atoms are in Å from its middle. An atom's moment is the spin in its share of the cell, which can be a neighbour's dangling bond's. A small v is a vacancy.", "notes_with_values_in_HSE06_unless_they_name_another_method": ["Some of these results are doubtful; see the notes after them."], "band_gap_eV": {"HSE06": 1.44, "r2SCAN": 1.0}, "binding_energies": {"at_fixed_charge": [{"reaction": "v_Mo(-1) + H_i(+1) → v_Mo–H_i(0)", "binding_eV": {"HSE06": 1.65, "r2SCAN": 1.63, "r2SCAN_in_the_large_cell": 1.61}}, {"reaction": "v_Mo(-2) + H_i(+1) → v_Mo–H_i(-1)", "binding_eV": {"HSE06": 2.09, "r2SCAN": 2.01, "r2SCAN_in_the_large_cell": 1.95}}, {"reaction": "v_Mo(-2) + H_i(0) → v_Mo–H_i(-2)", "binding_eV": {"HSE06": 2.12, "r2SCAN": 2.06, "r2SCAN_in_the_large_cell": 2.06}}, {"reaction": "v_Mo(-2) + H_i(-1) → v_Mo–H_i(-3)", "binding_eV": {"HSE06": 1.91, "r2SCAN": 1.79, "r2SCAN_in_the_large_cell": 1.88}}], "by_fermi_level_in_HSE06": [{"fermi_level": "the valence band's top", "reaction": "v_Mo(0) + H_i(+1) + e⁻ → v_Mo–H_i(0)", "binding_eV": {"HSE06": 1.45}}, {"fermi_level": "mid-gap", "reaction": "v_Mo(-1) + H_i(+1) + e⁻ → v_Mo–H_i(-1)", "binding_eV": {"HSE06": 2.0}}, {"fermi_level": "the conduction band's bottom", "reaction": "v_Mo(-3) + H_i(-1) → v_Mo–H_i(-3) + e⁻", "binding_eV": {"HSE06": 1.89}}], "between_neutral_defects_in_HSE06": {"binding_eV": {"HSE06": 2.39}, "with_their_carriers_in_the_crystal": []}}, "stable_charges_in_HSE06": [0, -1, -2, -3], "charge_transition_levels": [{"transition": "(0/-1)", "above_valence_band_eV": {"HSE06": 0.37, "r2SCAN": 0.11, "r2SCAN_in_the_large_cell": 0.1}, "below_conduction_band_in_HSE06_eV": 1.07}, {"transition": "(-1/-2)", "above_valence_band_eV": {"HSE06": 0.92, "r2SCAN": 0.6, "r2SCAN_in_the_large_cell": 0.54}, "below_conduction_band_in_HSE06_eV": 0.51}, {"transition": "(-2/-3)", "above_valence_band_eV": {"HSE06": 1.4, "r2SCAN": 1.11, "r2SCAN_in_the_large_cell": 1.02}, "below_conduction_band_in_HSE06_eV": 0.04}], "parts_alone": {"v_Mo": {"stable_charges_in_HSE06": [0, -1, -2, -3], "charge_transition_levels": [{"transition": "(0/-1)", "above_valence_band_eV": {"HSE06": 0.2, "r2SCAN": 0.05, "r2SCAN_in_the_large_cell": 0.05}, "below_conduction_band_in_HSE06_eV": 1.24}, {"transition": "(-1/-2)", "above_valence_band_eV": {"HSE06": 0.82, "r2SCAN": 0.49, "r2SCAN_in_the_large_cell": 0.44}, "below_conduction_band_in_HSE06_eV": 0.62}, {"transition": "(-2/-3)", "above_valence_band_eV": {"HSE06": 1.42, "r2SCAN": 1.02, "r2SCAN_in_the_large_cell": 0.94}, "below_conduction_band_in_HSE06_eV": 0.02}]}, "H_i": {"stable_charges_in_HSE06": [1, 0, -1], "charge_transition_levels": [{"transition": "(+1/0)", "above_valence_band_eV": {"HSE06": 0.95, "r2SCAN": 0.66, "r2SCAN_in_the_large_cell": 0.66}, "below_conduction_band_in_HSE06_eV": 0.49}, {"transition": "(0/-1)", "above_valence_band_eV": {"HSE06": 1.19, "r2SCAN": 0.85, "r2SCAN_in_the_large_cell": 0.83}, "below_conduction_band_in_HSE06_eV": 0.25}]}}, "states": [{"method": "HSE06", "charge": 1, "stable_for_fermi_levels_eV": null, "net_spin_μB": 2, "structure": "One H lies between the sites, with 1 S at 1.35 Å. A 6-fold site of Mo is empty, 3.84 Å from the H. Of the host's other atoms, these have drawn together: S–S from 3.11 to 2.06 Å. Its largest moments, in μB, are 0.58 on Mo, 0.47 on Mo, 0.32 on Mo, 0.19 on Mo and 0.10 on S.", "energy_eV": {"HSE06": 4949.391}, "of_which_Kumagai_Oba_correction_eV": -0.066}, {"method": "HSE06", "charge": 0, "stable_for_fermi_levels_eV": [0.0, 0.37], "net_spin_μB": 1, "structure": "One H lies between the sites, with 1 S at 1.35 Å. A 6-fold site of Mo is empty, 3.82 Å from the H. Of the host's other atoms, these have drawn together: S–S from 3.11 to 2.04 Å. Its largest moments, in μB, are 0.60 on Mo, 0.34 on Mo, -0.23 on Mo, 0.15 on S, 0.14 on Mo and -0.10 on Mo.", "energy_eV": {"HSE06": 4949.167}, "of_which_Kumagai_Oba_correction_eV": 0, "nearest_atoms": ["H 0.01 1.39 -1.31", "S 0.02 0.54 -0.26", "S 1.23 -2.12 0.39", "S 1.30 -2.17 2.43", "S 0.00 0.44 2.65", "S -1.72 -2.39 -0.21", "S -1.71 -2.43 2.87", "S 1.58 1.35 -3.34", "S -1.60 1.35 -3.34", "S 1.61 3.25 -0.23", "S -1.61 3.24 -0.24", "Mo -1.58 1.44 1.31", "Mo 1.64 1.44 1.30", "Mo -3.21 -1.47 1.30", "Mo -1.69 -4.18 1.34", "Mo 3.26 -1.31 1.33", "Mo 1.60 -4.27 1.34"], "next_state_found": {"method": "HSE06", "higher_by_eV": {"HSE06": 0.18}, "net_spin_μB": 3, "structure": "One H lies between the sites, with 1 S at 1.35 Å. A 6-fold site of Mo is empty, 3.79 Å from the H. Of the host's other atoms, these have drawn together: S–S from 3.11 to 2.06 Å. Its largest moments, in μB, are 0.69 on Mo, 0.63 on Mo, 0.46 on Mo, 0.30 on Mo, 0.25 on Mo and 0.21 on Mo."}}, {"method": "HSE06", "charge": -1, "stable_for_fermi_levels_eV": [0.37, 0.92], "net_spin_μB": 0, "structure": "One H lies between the sites, with 1 S at 1.35 Å. A 6-fold site of Mo is empty, 3.79 Å from the H. Of the host's other atoms, these have drawn together: S–S from 3.11 to 2.03 Å. Its largest moments, in μB, are 0.51 on Mo, -0.30 on Mo, -0.28 on Mo, -0.18 on Mo, -0.17 on S and 0.14 on Mo.", "energy_eV": {"HSE06": 4949.534}, "of_which_Kumagai_Oba_correction_eV": 0.297, "nearest_atoms": ["H 0.01 1.39 -1.29", "S 0.02 0.54 -0.24", "S 1.23 -2.11 2.27", "S 1.28 -2.14 0.24", "S 0.01 0.49 2.68", "S -1.69 -2.38 -0.20", "S -1.72 -2.41 2.85", "S 1.58 1.36 -3.36", "S -1.60 1.36 -3.35", "S -1.60 3.24 -0.24", "S 1.60 3.27 -0.25", "Mo -1.57 1.45 1.32", "Mo 1.66 1.46 1.28", "Mo -3.21 -1.47 1.32", "Mo -1.68 -4.19 1.30", "Mo 3.25 -1.30 1.28", "Mo 1.58 -4.26 1.30"], "next_state_found": {"method": "HSE06", "higher_by_eV": {"HSE06": 0.06}, "net_spin_μB": 2, "structure": "One H lies between the sites, with 1 S at 1.35 Å. A 6-fold site of Mo is empty, 3.78 Å from the H. Of the host's other atoms, these have drawn together: S–S from 3.11 to 2.03 Å. Its largest moments, in μB, are 0.70 on Mo, 0.38 on Mo, 0.31 on Mo, 0.25 on Mo, 0.22 on S and -0.22 on Mo."}}, {"method": "HSE06", "charge": -2, "stable_for_fermi_levels_eV": [0.92, 1.4], "net_spin_μB": 1, "structure": "One H lies between the sites, with 1 S at 1.35 Å. A 6-fold site of Mo is empty, 3.73 Å from the H. Its largest moments, in μB, are 0.34 on Mo, 0.34 on Mo, 0.28 on S, 0.20 on Mo, -0.19 on Mo and 0.13 on Mo.", "energy_eV": {"HSE06": 4950.457}, "of_which_Kumagai_Oba_correction_eV": 0.877, "nearest_atoms": ["H 0.00 1.35 1.29", "S 0.00 0.49 0.25", "S 0.01 0.39 -2.62", "S 1.68 -2.31 0.21", "S -1.68 -2.31 0.21", "S 1.69 -2.33 -2.85", "S -1.70 -2.33 -2.84", "S 1.59 1.40 3.36", "S -1.59 1.40 3.36", "S -1.59 3.27 0.24", "S 1.59 3.27 0.24", "Mo -1.59 1.44 -1.29", "Mo 1.60 1.45 -1.29", "Mo 1.69 -4.06 -1.31", "Mo -1.69 -4.06 -1.31", "Mo 3.22 -1.37 -1.30", "Mo -3.22 -1.38 -1.30"], "next_state_found": {"method": "HSE06", "higher_by_eV": {"HSE06": 0.04}, "net_spin_μB": 1, "structure": "One H lies between the sites, with 1 S at 1.36 Å. A 6-fold site of Mo is empty, 1.47 Å from the H. Its largest moments, in μB, are 0.36 on Mo, 0.32 on Mo, 0.31 on S, -0.24 on Mo and 0.21 on Mo."}}, {"method": "HSE06", "charge": -3, "stable_for_fermi_levels_eV": [1.4, 1.44], "net_spin_μB": 0, "structure": "One H lies between the sites, with 1 S at 1.35 Å. A 6-fold site of Mo is empty, 3.72 Å from the H.", "energy_eV": {"HSE06": 4951.854}, "of_which_Kumagai_Oba_correction_eV": 1.664, "nearest_atoms": ["H 0.00 1.36 1.27", "S 0.00 0.50 0.23", "S 0.00 0.46 -2.65", "S 1.66 -2.30 0.20", "S -1.67 -2.30 0.20", "S -1.69 -2.32 -2.82", "S 1.70 -2.32 -2.83", "S 1.59 1.39 3.37", "S -1.59 1.39 3.38", "S -1.59 3.27 0.25", "S 1.59 3.27 0.25", "Mo -1.60 1.46 -1.29", "Mo 1.60 1.46 -1.29", "Mo 1.66 -4.09 -1.29", "Mo -1.66 -4.09 -1.29", "Mo 3.22 -1.40 -1.30", "Mo -3.22 -1.40 -1.30"], "next_state_found": {"method": "HSE06", "higher_by_eV": {"HSE06": 0.1}, "net_spin_μB": 0, "structure": "One H lies between the sites, with 1 S at 1.35 Å. A 6-fold site of Mo is empty, 1.40 Å from the H."}}, {"method": "HSE06", "charge": -4, "stable_for_fermi_levels_eV": null, "net_spin_μB": 1, "structure": "One H lies between the sites, with 1 S at 1.35 Å. A 6-fold site of Mo is empty, 3.61 Å from the H. Its largest moments, in μB, are 0.27 on Mo, 0.26 on Mo, 0.26 on Mo, 0.25 on Mo, -0.17 on Mo and -0.16 on Mo.", "energy_eV": {"HSE06": 4953.732}, "of_which_Kumagai_Oba_correction_eV": 2.677}], "search": {"charges_tried": [-5, -4, -3, -2, -1, 0, 1, 2, 3], "r2SCAN_relaxations_in_the_small_cell": 444, "r2SCAN_relaxations_in_the_main_cell": 57, "HSE06_relaxations": 30}, "host_crystal": {"lattice": "measured (Physical Review B 65, 0921051, 2002), with the atoms relaxed in r²SCAN", "primitive_cell_Å": ["3.1690 0.0000 0.0000", "-1.5845 2.7444 0.0000", "0.0000 0.0000 12.3240"], "atoms_Å": ["Mo 0.0000 1.8296 3.0810", "Mo 1.5845 0.9148 9.2430", "S 0.0000 1.8296 7.6898", "S 1.5845 0.9148 4.6342", "S 1.5845 0.9148 1.5278", "S 0.0000 1.8296 10.7962"], "static_permittivity_in_r2SCAN_xx_yy_zz": [14.9, 14.9, 6.0], "supercells": {"small": {"atoms": 72, "nearest_image_Å": 11}, "main": {"atoms": 120, "nearest_image_Å": 12.7, "matrix": [[4, 0, 0], [0, -1, -1], [3, 5, 0]], "k_point": [0.23, 0.27, 0.25]}, "large": {"atoms": 240, "nearest_image_Å": 17.6}}}, "notes_on_the_results": {"notes_with_values_in_HSE06_unless_they_name_another_method": ["v_Mo–H_i(-1) has another spin within 0.1 eV, so its spin is undecided.", "v_Mo–H_i(-2) has another spin within 0.1 eV, so its spin is undecided.", "v_Mo–H_i(-3) fits a point charge poorly, so its correction may be off by 0.3 eV, by a rough estimate.", "v_Mo(0) has another spin within 0.1 eV, so its spin is undecided.", "v_Mo(-2) has another spin within 0.1 eV, so its spin is undecided.", "v_Mo(-3) fits a point charge poorly, so its correction may be off by 0.2 eV, by a rough estimate."]}, "run_times": ["search of many r²SCAN relaxations, four at a time, in the small cell, 14 runs (71 to 73 atoms): 990 to 2,030 s each on 16 vCPUs (AMD EPYC).", "r²SCAN relaxation, in the main cell, 58 runs: 58 to 333 s each on 8 vCPUs (AMD EPYC, Intel Xeon).", "HSE06 band edges, in the primitive cell (6 atoms): 14 s on 32 vCPUs (AMD EPYC).", "r²SCAN band edges, in the primitive cell, 2 runs (6 atoms): 10 s each on 32 vCPUs (AMD EPYC).", "HSE06 relaxation, in the main cell, 31 runs: 6 to 465 s each on one H100.", "r²SCAN relaxation, in the large cell: 50 s on 32 vCPUs (AMD EPYC).", "r²SCAN relaxation, in the large cell, 5 runs: 6 to 12 s each on one H100."]}